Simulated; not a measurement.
{"formula": "ZrSnO4", "space_group": "Cmmm", "property": "elastic stiffness", "method": {"name": "r²SCAN, from the stresses under strains of about 1% with the atoms relaxed, at 0 K", "program": "dft", "known_error": "In our tests of r²SCAN on semiconductors and insulators without moments, the bulk modulus was typically 6% from the measured one (167 crystals), and the shear modulus 4%, mostly too high (57)."}, "notes": ["The constants are the independent ones, in Voigt's notation, with x along a and y in the plane of a and b.", "The first three moduli are a polycrystal's, as Hill's means of Reuss's and Voigt's bounds, and they give the sound speeds and the Debye temperature. The hydrostatic bulk modulus is a single crystal's, in the limit of zero pressure. The minimum conductivity is Cahill's estimate of what vibrations alone would carry in the same solid fully disordered, at high temperature, and isn't the crystal's.", "An elastically stable crystal can still have unstable vibrations.", "The values leave out spin–orbit coupling.", "The remaining notes are on the crystal's structure and ground state.", "The gap in r²SCAN is typically 20 to 30% too narrow, by our tests."], "caution": "Some of these results are doubtful; see the notes after them.", "structure": {"cell": {"a": 6.799, "b": 6.866, "c": 3.218}, "sites": [["Zr", "2a", 0, 0, 0], ["Sn", "2c", 0.5, 0, 0.5], ["O", "4h", 0.1965, 0, 0.5], ["O", "4i", 0, 0.3076, 0]], "relaxed_in": "r²SCAN", "starting_structure": "a calculated one from the Alexandria database"}, "values": {"bulk_modulus_GPa": 209, "shear_modulus_GPa": 97.9, "young_modulus_GPa": 254, "poisson_ratio": 0.3, "elastically_stable": true, "elastic_constants_GPa": {"C11": 413, "C12": 14.7, "C13": 168, "C22": 435, "C23": 126, "C33": 447, "C44": 89.0, "C55": 107, "C66": 38.2}, "density_g_per_cm3": 6.06, "hydrostatic_bulk_modulus_GPa": 205, "bulk_modulus_bounds_GPa": [205, 213], "shear_modulus_bounds_GPa": [83.2, 113], "universal_anisotropy_index": 1.8, "bulk_over_shear_modulus": 2.13, "young_moduli_along_x_y_z_GPa": [347, 397, 345], "linear_compressibilities_along_x_y_z_per_TPa": [1.97, 1.96, 0.94], "longitudinal_sound_speed_km_per_s": 7.49, "transverse_sound_speed_km_per_s": 4.02, "mean_sound_speed_km_per_s": 4.49, "debye_temperature_K": 576, "minimum_lattice_thermal_conductivity_W_per_m_K": 1.6}, "ground_state": {"method": "r²SCAN", "program": "dft", "energy_above_hull_meV_per_atom": 41, "magnetic_order": "none"}, "notes_on_the_results": {"notes": ["The crystal is so anisotropic that its polycrystal's shear modulus, and what follows from that, is only a rough guide.", "The remaining notes are on the crystal's structure and ground state.", "Learned potentials relaxed some other structures of this formula and put them higher, and DFT didn't calculate them, so one may still be lower."]}, "run_times": {"this_property": ["r²SCAN relaxation in a fixed cell for the elastic constants, 6 runs (6 atoms, 216 k-points): from 11 s (3 steps) to 14 s (4 steps) on 4 vCPUs (AMD EPYC), summing to 78 s."]}}